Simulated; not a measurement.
{"material": "Two layers of HfSSe (S–Hf–Se from the bottom), parallel", "series": ["One layer on HfSSe (S–Hf–Se from the bottom), parallel, on a common lattice: the upper layer changes", "HfSSe (S–Hf–Se from the bottom) on one layer, parallel, on a common lattice: the lower layer changes"], "method": "Plane-wave PAW DFT in VASP, with static nuclei and a dipole correction, for a free-standing stack. It's relaxed in r²SCAN+rVV10 at 380 eV and 12×12 k-points, and again in each of rev-vdW-DF2, optB86b-vdW and LDA, on that method's own lattice. The lattice is the lone layer's. HSE06-D3(BJ) gives single points on the r²SCAN+rVV10 structures, at 350 eV and 9×9 k-points. Levels are generalised Kohn–Sham ones, on the mesh and the lines of symmetry, or for HSE06 on its mesh and at the main method's edges and valleys. Spin–orbit coupling is left out unless it's named, and starts with spin were tried in r²SCAN+rVV10. Each layer's type of structure is assumed, and it may never have been made in that form. The whole upper layer is shifted along the cell's long diagonal, and at each shift only its mean place in the plane is held. Each stacking keeps its symmetry, which in the hollows is threefold. Barriers and stresses are read from a Fourier series through those energies and slopes. Real bilayers switch by moving their walls, so the barrier gives no coercive field. The FFT grids are set by hand, so that compared runs share them, and VASP warns wherever one is under its accurate size.", "definitions": "In the eclipsed stacking the facing anions lie over each other, and the hollow ones are a third and two thirds of the cell's long diagonal from it. A stacking's letters are its planes' sites from the bottom, with capitals for the anions and a space between layers. Two layers are parallel if the sites run the same way from the first plane of each to its second. The binding energy is against the layers alone on the same lattice, per area of one interface, and a spacing is between the facing planes of atoms. The potential's step is the electrostatic potential in the vacuum above less that below, and so is positive where the dipole points up. An electron's vacuum level is that much higher below than above. The polarisation is the dipole per area, which is ε₀ times the step. The moved electrons are those that cross the middle of a gap as the layers are put together.", "known_errors": ["Against measurements, r²SCAN+rVV10's mean absolute error, as a share of their mean, is 16% for the steps of BN's and four dichalcogenides' parallel stacks of 2 to 6 layers (chiefly Wang et al., arXiv:2108.07659, and Cao et al., arXiv:2407.20303; 14 values, mostly too low; 18% in changes between like cases, with 13 of 16 the right way; mark met); 2.8% for a BN bilayer's steps up to 1.7 GPa (arXiv:2609.30491; 5 values, mostly too high; 13% in changes between like cases, with 10 of 10 the right way; mark met); 6% for the splittings at K between the layers of WSe₂ (2 values; 36% in changes between like cases, with 1 of 1 the right way; mark met); 7% for bilayers' shear modes (10 values, mostly too low; 29% in changes between like cases, with 4 of 4 the right way; mark met); 6% for their breathing modes (7 values, mostly too low; 48% in changes between like cases, with 5 of 5 the right way; mark met); 51% for a shear wall's width in WS₂ (Weston et al., arXiv:1911.12664, who don't define it; 1 value, too high; mark missed); 0.3% for hexagonal layers' lattice constants, against their bulk crystals' (11 values, mostly too high; 2.2% in changes between like cases, with 53 of 53 the right way; mark met); 1.6% for the distances between layers' middles, against their bulk crystals' (13 values, mostly too high; 3.4% in changes between like cases, with 67 of 67 the right way; mark met). The marks are our own, and were set beforehand.", "Barriers and binding energies weren't checked against measurements. In an early sample of these bilayers, the bridge's energy differs from the RPA's by 6% (40 cases, and 30% at worst) in r²SCAN+rVV10, and by 77% (40 cases, mostly above, and 124% at worst) in HSE06-D3(BJ). Neither the RPA nor HSE06-D3(BJ) has its own spacings, on which that energy depends steeply.", "The LDA has no long-range dispersion. Its binding energies in an early sample of bilayers differ from r²SCAN+rVV10's by 34% (144 cases, mostly below, and 50% at worst).", "In an early sample, Quantum ESPRESSO differs from VASP by 7% (47 cases, mostly below, and at worst −9.9 against +1.9 mV) in the step, and 11% (56 cases, mostly below, and 18% at worst) in the bridge's energy. Each such percentage is the sum of the differences' sizes over the sum of the values'. A later case can differ by more than the sample's worst.", "A Janus layer's own step differs between the codes through Quantum ESPRESSO's potentials, which were made for PBE. In one MoSSe layer its step is 11% under VASP's with PseudoDojo's and 5% over with SG15's, while harder potentials move VASP's by under 2%.", "Band edges and gaps weren't checked against measurements. These methods' gaps, HSE06's included, are usually under a free layer's quasiparticle gap."], "layers_from_the_bottom": [{"layer": "HfSSe (S–Hf–Se from the bottom)", "structure": "octahedral (T)", "r²SCAN+rVV10": {"own_lattice_constant_A": 3.687, "strain_percent": 0.0, "size_of_its_own_step_V": 0.055}}], "symmetry": "The two hollow stackings aren't related by symmetry, so they can differ in energy, and their dipoles needn't be opposite.", "lattice_constant_A": {"r²SCAN+rVV10": 3.687, "rev-vdW-DF2": 3.675, "optB86b-vdW": 3.669, "LDA": 3.618}, "binding_energy_in_the_lower_hollow_meV_per_A2": {"r²SCAN+rVV10": 17.31, "LDA": 12.94}, "stackings": {"first hollow": {"sites": "AbC AbC", "spacing_A": {"r²SCAN+rVV10": 3.082, "rev-vdW-DF2": 2.989, "optB86b-vdW": 2.997, "LDA": 2.837}, "potential's_step_mV": {"r²SCAN+rVV10": -81.0, "rev-vdW-DF2": -15.2, "optB86b-vdW": -2.7, "LDA": -63.8, "HSE06-D3(BJ)": -64.8}, "upward_force_left_on_the_upper_layer_eV_per_A_per_cell": {"HSE06-D3(BJ)": -0.116}, "electrons_moved_up_1e12_per_cm2": {"r²SCAN+rVV10": [-0.36]}, "shear_mode_of_rigid_layers_per_cm": {"r²SCAN+rVV10": 15.1, "rev-vdW-DF2": 15.9, "optB86b-vdW": 15.8, "LDA": 17.4}, "breathing_mode_of_rigid_layers_per_cm": {"r²SCAN+rVV10": 28.8, "rev-vdW-DF2": 30.2, "optB86b-vdW": 29.8, "LDA": 33.1}, "gap_eV": {"r²SCAN+rVV10": 1.07, "rev-vdW-DF2": 0.639, "rev-vdW-DF2 with spin–orbit coupling": 0.496, "optB86b-vdW": 0.632, "LDA": 0.412, "HSE06": 1.471}, "valence_and_conduction_edges_against_the_vacuum_above_eV": {"r²SCAN+rVV10": [-6.149, -5.079], "rev-vdW-DF2": [-5.894, -5.255], "rev-vdW-DF2 with spin–orbit coupling": [-5.743, -5.247], "optB86b-vdW": [-5.844, -5.212], "LDA": [-5.805, -5.393], "HSE06": [-6.362, -4.892]}, "their_places": {"r²SCAN+rVV10": ["Γ, with 24% and 76% on the layers from the bottom", "M, with 68% and 32% on the layers from the bottom"], "rev-vdW-DF2 with spin–orbit coupling": ["Γ, with 49% and 51% on the layers from the bottom", "M, with 42% and 58% on the layers from the bottom"], "HSE06": ["Γ, with 28% and 72% on the layers from the bottom", "M, with 66% and 34% on the layers from the bottom"]}}, "second hollow": {"sites": "AbC BcA", "energy_over_the_first_hollow_meV_per_cell": {"r²SCAN+rVV10": 20.7, "optB86b-vdW": 26.41, "LDA": 38.52, "HSE06-D3(BJ)": 32.53}, "spacing_A": {"r²SCAN+rVV10": 3.212, "rev-vdW-DF2": 3.142, "optB86b-vdW": 3.147, "LDA": 3.034}, "potential's_step_mV": {"r²SCAN+rVV10": -122.8, "rev-vdW-DF2": -64.1, "optB86b-vdW": -48.9, "LDA": -127.9, "HSE06-D3(BJ)": -105.4}, "upward_force_left_on_the_upper_layer_eV_per_A_per_cell": {"HSE06-D3(BJ)": -0.111}, "electrons_moved_up_1e12_per_cm2": {"r²SCAN+rVV10": [0.53]}, "shear_mode_of_rigid_layers_per_cm": {"r²SCAN+rVV10": 10.0, "rev-vdW-DF2": 9.4, "optB86b-vdW": 9.5, "LDA": 8.0}, "breathing_mode_of_rigid_layers_per_cm": {"r²SCAN+rVV10": 27.4, "rev-vdW-DF2": 28.1, "optB86b-vdW": 27.9, "LDA": 28.4}, "gap_eV": {"r²SCAN+rVV10": 0.992, "rev-vdW-DF2": 0.566, "rev-vdW-DF2 with spin–orbit coupling": 0.427, "optB86b-vdW": 0.564, "LDA": 0.317, "HSE06": 1.386}, "valence_and_conduction_edges_against_the_vacuum_above_eV": {"r²SCAN+rVV10": [-6.151, -5.159], "rev-vdW-DF2": [-5.903, -5.337], "rev-vdW-DF2 with spin–orbit coupling": [-5.754, -5.327], "optB86b-vdW": [-5.853, -5.29], "LDA": [-5.813, -5.497], "HSE06": [-6.366, -4.98]}, "their_places": {"r²SCAN+rVV10": ["Γ, with 11% and 89% on the layers from the bottom", "M, with 65% and 35% on the layers from the bottom"], "rev-vdW-DF2 with spin–orbit coupling": ["Γ, with 28% and 72% on the layers from the bottom", "M, with 56% and 44% on the layers from the bottom"], "HSE06": ["Γ, with 14% and 86% on the layers from the bottom", "M, with 63% and 37% on the layers from the bottom"]}}, "bridge": {"sites": "midway between the hollows", "energy_over_the_first_hollow_meV_per_cell": {"r²SCAN+rVV10": 23.69, "LDA": 33.36, "HSE06-D3(BJ)": 37.52}, "spacing_A": {"r²SCAN+rVV10": 3.237, "LDA": 3.023}, "potential's_step_mV": {"r²SCAN+rVV10": -103.8, "LDA": -108.3, "HSE06-D3(BJ)": -85.1}, "upward_force_left_on_the_upper_layer_eV_per_A_per_cell": {"HSE06-D3(BJ)": -0.11}}, "eclipsed": {"sites": "AbC CaB", "energy_over_the_first_hollow_meV_per_cell": {"r²SCAN+rVV10": 76.38, "optB86b-vdW": 79.1, "LDA": 76.13, "HSE06-D3(BJ)": 122.94}, "spacing_A": {"r²SCAN+rVV10": 3.668, "rev-vdW-DF2": 3.571, "optB86b-vdW": 3.568, "LDA": 3.454}, "potential's_step_mV": {"r²SCAN+rVV10": -107.9, "rev-vdW-DF2": -59.9, "optB86b-vdW": -45.2, "LDA": -131.6, "HSE06-D3(BJ)": -85.5}, "upward_force_left_on_the_upper_layer_eV_per_A_per_cell": {"HSE06-D3(BJ)": -0.099}}}, "sliding_between_the_hollows": {"change_in_the_step_from_the_first_to_the_second_mV": {"r²SCAN+rVV10": -41.8, "rev-vdW-DF2": -48.9, "optB86b-vdW": -46.2, "LDA": -64.1, "HSE06-D3(BJ)": -40.6}, "half_the_change_in_polarisation_pC_per_m": {"r²SCAN+rVV10": 0.185, "rev-vdW-DF2": 0.216, "optB86b-vdW": 0.204, "LDA": 0.284, "HSE06-D3(BJ)": 0.18}, "methods_agree_on_that_change's_sign": "yes", "methods_agree_on_the_lower_hollow": "yes", "barrier_from_the_lower_hollow_meV_per_cell": {"r²SCAN+rVV10": 25.4, "LDA": 39.72}, "barrier_from_the_lower_hollow_meV_per_A2": {"r²SCAN+rVV10": 2.158, "LDA": 3.503}, "barrier_from_the_higher_hollow_meV_per_cell": {"r²SCAN+rVV10": 4.7, "LDA": 1.2}, "largest_shear_stress_out_of_the_lower_hollow_MPa": {"r²SCAN+rVV10": 423.0, "optB86b-vdW": 478.0, "LDA": 611.0}}, "r²SCAN+rVV10_along_the_long_diagonal": {"shift_from_the_eclipsed_stacking_A": [0.0, 1.064, 2.129, 2.661, 3.193, 3.725, 4.257, 5.321], "energy_meV_per_cell": [76.38, 48.89, 0.0, 11.25, 23.69, 24.46, 20.7, 52.12], "spacing_A": [3.668, 3.429, 3.082, 3.152, 3.237, 3.244, 3.212, 3.455], "potential's_step_mV": [-107.9, -103.9, -81.0, -90.4, -103.8, -116.0, -122.8, -110.0]}, "r²SCAN+rVV10_structure_in_the_first_hollow": {"cell_A": [[3.1928, -1.8434, 0.0], [3.1928, 1.8434, 0.0], [0.0, 0.0, 24.0]], "fractional_positions": {"S": "0.0000 0.0000 0.3110; 0.0000 0.0000 0.5642", "Hf": "0.3333 0.3333 0.3688; 0.3333 0.3333 0.6220", "Se": "0.6667 0.6667 0.4358; 0.6667 0.6667 0.6890"}}, "run_times": ["r²SCAN+rVV10 relaxation in VASP, 6 runs (3 to 6 atoms): 65 to 356 s each on 8 vCPUs (AMD EPYC, Intel Xeon).", "r²SCAN+rVV10 relaxation in VASP, 6 runs (6 atoms): 336 to 433 s each on 16 vCPUs (AMD EPYC, Intel Xeon).", "r²SCAN+rVV10 single point and bands in VASP, 2 runs (6 atoms): 123 to 247 s each on 16 vCPUs (AMD EPYC).", "r²SCAN+rVV10 single points in VASP, 2 runs (6 atoms): 596 to 682 s each on 8 vCPUs (AMD EPYC).", "rev-vdW-DF2 relaxation in VASP, 10 runs (3 to 6 atoms): 26 to 630 s each on 8 vCPUs (AMD EPYC).", "rev-vdW-DF2 single point and bands in VASP, 2 runs (6 atoms): 94 to 255 s each on 8 vCPUs (AMD EPYC, Intel Xeon).", "rev-vdW-DF2 single point and bands with spin–orbit coupling in VASP, 2 runs (6 atoms): 261 to 399 s each on 16 vCPUs (Intel Xeon).", "rev-vdW-DF2 single points in VASP, 2 runs (6 atoms): 311 to 431 s each on 8 vCPUs (AMD EPYC).", "optB86b-vdW relaxation in VASP, 10 runs (3 to 6 atoms): 49 to 561 s each on 8 vCPUs (AMD EPYC, Intel Xeon).", "optB86b-vdW single point and bands in VASP, 2 runs (6 atoms): 104 to 194 s each on 8 vCPUs (AMD EPYC).", "optB86b-vdW single points in VASP, 2 runs (6 atoms): 318 to 328 s each on 8 vCPUs (AMD EPYC).", "LDA relaxation in VASP, 10 runs (3 to 6 atoms): 19 to 894 s each on 8 vCPUs (AMD EPYC).", "LDA single point and bands in VASP, 2 runs (6 atoms): 90 to 125 s each on 8 vCPUs (AMD EPYC).", "LDA single points in VASP, 2 runs (6 atoms): 152 to 278 s each on 8 vCPUs (AMD EPYC, Intel Xeon).", "HSE06-D3(BJ) single point in VASP, 4 runs (6 atoms): 562 to 1,685 s each on 32 vCPUs (AMD EPYC).", "r²SCAN+rVV10 single points with spin in VASP, 2 runs (6 atoms): 400 to 666 s each on 8 vCPUs (AMD EPYC, Intel Xeon).", "r²SCAN+rVV10 single points of the layers, together and alone, in VASP, 2 runs (6 atoms): 273 to 474 s each on 8 vCPUs (AMD EPYC)."]}